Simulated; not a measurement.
{"formula": "PuTiCl6", "space_group": "C2/m", "property": "Bader charges", "method": {"name": "r²SCAN+U+rVV10 (U = 1.4 eV on Ti), with Bader's analysis of the density", "program": "our DFT code", "known_error": "In our tests on over 100 crystals, our DFT code's and VASP's mean charges of an element differed by 0.01 e in the median, and by about 0.3 e at most, in perchlorates, where our DFT code's match a calculation with all the electrons."}, "notes": ["A Bader charge is not an oxidation state: in a salt it's usually smaller, and in an alloy it also counts how the atoms share the space.", "Our own script averages the atoms' charges, and gives any maximum of the density on a bond between two like atoms of a non-metal or metalloid to those atoms.", "The values leave out spin–orbit coupling.", "The remaining notes are on the crystal's structure and ground state.", "A partly filled 5f shell has several states in r²SCAN, and a calculation can end in one that is up to 0.1 eV per atom above the lowest, with another gap and another ranking of the magnetic orders.", "r²SCAN puts the filled 5f levels of plutonium too high and the empty ones too low, so the real gap may be much wider than r²SCAN's, as it was by 1.5 to 2 eV in our tests of three dioxides.", "With spin–orbit coupling a gap in r²SCAN+U+rVV10 is usually too narrow, so it needn't be nearer the real one than the gap without.", "r²SCAN+U+rVV10 can choose the wrong magnetic order, or give one to a crystal that really has none."], "caution": "The crystal's structure or ground state is in some doubt; see the notes after the results.", "structure": {"cell": {"a": 6.465, "b": 10.733, "c": 6.353, "beta": 106.43}, "sites": [["Pu", "2a", 0, 0, 0], ["Ti", "2d", 0, 0.5, 0.5], ["Cl", "4i", 0.2527, 0, 0.7206], ["Cl", "8j", 0.215, 0.3396, 0.7388]], "relaxed_in": "r²SCAN+U+rVV10 (U = 1.4 eV on Ti)", "starting_structure": "a calculated one from the Alexandria database"}, "values": {"mean_charges_e": {"Pu": 2.05, "Ti": 1.93, "Cl": -0.66}, "mean_basin_volumes_Å3": {"Pu": 20.5, "Ti": 9.5, "Cl": 30.2}}, "ground_state": {"method": "r²SCAN+U+rVV10", "program": "our DFT code", "energy_above_hull_meV_per_atom": 71, "magnetic_order": "ferromagnetic", "kind_of_order_is_decided_in_this_method": false}, "notes_on_the_results": {"notes": ["The remaining notes are on the crystal's structure and ground state.", "The ground state's moments on plutonium are the spins alone, without the orbital moments that spin–orbit coupling brings. The real moments on plutonium, and their order, may be quite different, or they may vanish.", "The magnetic order is undecided, since the lowest states are too close to rank with confidence."]}, "run_times": {"this_property": ["Our DFT code, r²SCAN+U+rVV10 single point with Bader charges (8 atoms, 192 k-points, spin-polarised): 50 s on 16 vCPUs (Intel Xeon)."]}}